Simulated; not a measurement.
{"formula": "YAg2", "space_group": "I4/mmm", "property": "phonon-limited electrical resistivity", "method": {"name": "Harmonic phonons and their coupling to the electrons by linear response in r²SCAN, without spin–orbit coupling, and then the Boltzmann equation, whose result our own script scales to the converged plasma energy", "program": "dft", "known_error": "In our tests it gave 0.35 to 1.6 times the measured resistivities of 37 compounds, and typically 0.85 times."}, "notes": ["The mesh of phonons stands for a supercell 11 Å wide. The electrons' smearing of 0.4 eV, with which the phonons were calculated, can hide a weak charge-density wave. For the sums over the Fermi surface, the phonons and their coupling were interpolated onto a much denser mesh.", "The resistivity that is given without an axis is the inverse of the conductivity's mean over directions, the mean free path is a mean too, and the plasma energy a root mean square.", "In our tests on 20 superconductors, λ in r²SCAN was typically 1.5 times the value inferred from experiment."], "caution": "Some of these results are doubtful; see the notes after them.", "values": {"resistivity_300K_microohm_cm": 11, "resistivity_by_axis_300K_microohm_cm": {"a": 11, "c": 11}, "resistivity_rise_300K_percent_per_K": 0.35, "resistivity_77K_microohm_cm": 2.2, "resistivity_of_8nm_wire_along_best_of_three_axes_300K_microohm_cm": 27, "current_weighted_mean_free_path_300K_nm": 16, "drude_lifetime_300K_fs": 21, "electronic_thermal_conductivity_by_wiedemann_franz_300K_W_per_m_K": 66, "plasma_energy_eV": 4.6, "plasma_energy_by_axis_eV": {"a": 4.7, "c": 4.3}, "root_mean_square_fermi_speed_1e6_m_per_s": 0.66, "states_of_both_spins_at_fermi_level_per_eV_per_atom": 0.39, "electron_phonon_coupling_lambda": 0.19, "transport_electron_phonon_coupling": 0.2, "phonon_energy_below_which_half_of_the_transport_coupling_lies_meV": 11, "phonon_energy_below_which_half_of_the_resistivity_at_77K_lies_meV": 10}, "structure": {"cell": {"a": 3.715, "c": 9.226}, "sites": [["Y", "2a", 0, 0, 0], ["Ag", "4e", 0, 0, 0.3291]], "relaxed_in": "r²SCAN", "starting_structure": "a calculated one from the Materials Project"}, "ground_state": {"method": "r²SCAN", "program": "dft", "energy_above_hull_meV_per_atom": 0, "magnetic_order": "none"}, "notes_on_the_results": {"notes": ["In μΩ cm, the resistivity is 1207 times the transport coupling, λ_tr, over the square of the plasma energy in eV, times 0.98 for how fully 300 K excites the phonons, and times 0.99 for the rest: the current favours the states that scatter least, and the bands change within kT of the Fermi level. The rise with temperature and the value at 77 K are by Ziman's formula, which at 77 K lay 10 to 80% above the full Boltzmann equation in our tests.", "The wire is a square one along a, the best of three directions at right angles, whose walls scatter every electron diffusely. Wires in other directions may differ: in our two tests on cubic metals, they gave up to 7% more in NiAl, and about twice as much in ReO₃.", "The mean free path isn't scaled to the converged plasma energy, and its convergence with the mesh for the Fermi surface wasn't checked. With an eighth of the points on the mesh for the Fermi surface, the resistivity comes out within 1%, and the wire's differs by under 1%. The full mesh's density of states is within 3% of the converged one. The phonons' own mesh wasn't refined. The phonons were calculated directly at none of the wavevectors that would double the primitive cell, so an instability there could be missed.", "The remaining notes are on the crystal's structure and ground state.", "Learned potentials relaxed some other structures of this formula and put them higher, and DFT didn't calculate them, so one may still be lower."]}, "run_times": {"this_property": ["r²SCAN single point (3 atoms, 147 k-points): 4 s on 4 vCPUs (AMD EPYC).", "r²SCAN relaxation (3 atoms, 576 k-points, 2 steps): 7 s on 4 vCPUs (AMD EPYC).", "r²SCAN relaxation (3 atoms, 3,888 k-points, 2 steps): 6 s on 16 vCPUs (AMD EPYC).", "r²SCAN DFPT electron–phonon coupling with its ground state, Boltzmann resistivity and Eliashberg equations (3 atoms, 9×9×9 k-mesh, 3×3×3 q-mesh, 22×22×22 fine k- and q-mesh): 10 min on 16 vCPUs (AMD EPYC).", "Together these used 2.8 vCPU-hours."]}}